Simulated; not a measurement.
{"formula": "UCo2Ge2", "space_group": "I4/mmm", "property": "orbital make-up of the electronic states", "method": {"name": "r²SCAN, with Löwdin's projections of the states", "program": "our DFT code", "known_error": "In our tests on 61 crystals, our DFT code and VASP agreed within 0.05 eV on a centre and 1 point on a share nine times in ten, but another choice of orbitals often changes a share by 10 to 60% of itself, and typically moves a centre by 0.1 eV, or by 0.3 for an early metal's d and 0.7 for a metal's p."}, "notes": ["Our DFT code projects the states on free atoms' orbitals, made orthogonal by Löwdin's method, and our own script averages over energy, so counts and shares are approximate.", "A shell's centre is the mean energy of the middle 80% of its filled states, over all its element's atoms, and its marks are the means around their 10% and 90% points. Its count includes its share of the bonds, so a formally empty shell has one too.", "Energies are from the Fermi level, and states are counted down to −12 eV, or −17 for U 6d, Ge 4s and Ge 4p. A shell may have gaps between its marks, so its centre is a mean and needn't be a level. Weight in a distant band can pull a mark far out, and the centre too.", "In reality the 5f states of U are much changed by spin–orbit coupling and by correlation, which are left out, so their figures are only a rough guide.", "Densities of states are of both spins, and are converged to about 5%, except beside narrow peaks and in dips. Those at the Fermi level are averaged over about 0.1 eV, so beside a steep edge they take in its tail.", "The rest of the states lies in shells that aren't named, such as most elements' outer s, or in no orbital, as between the atoms. Most metals' empty p shells aren't projected on, so their neighbours' counts and shares take in part of that weight.", "The d shell of U is wide enough to take in part of the neighbours' states, so its weight in the filled states and at the Fermi level can be too high.", "The remaining notes are on the crystal's structure and ground state.", "A partly filled 5f shell has several states in r²SCAN, and a calculation can end in one that is up to 0.1 eV per atom above the lowest, with another gap and another ranking of the magnetic orders. In our tests, r²SCAN's volumes for metals with moments on uranium ran from 4% too small to 7% too large.", "DFT can miss strong correlation in the 5f bands of uranium, so the real states at the Fermi level may be quite different.", "r²SCAN can give a metal moments that are too large, or that the real one lacks, and can choose the wrong order."], "caution": "The crystal's structure or ground state is in some doubt; see the notes after the results.", "values": {"filled_shells": {"U 6d": {"electrons_per_atom": 2.8, "centre_eV": -3.08, "lower_mark_eV": -9.0, "upper_mark_eV": -0.6}, "U 5f": {"electrons_per_atom": 2.9, "centre_eV": -0.81, "lower_mark_eV": -2.2, "upper_mark_eV": -0.2}, "Co 3d": {"electrons_per_atom": 7.9, "centre_eV": -2.05, "lower_mark_eV": -3.8, "upper_mark_eV": -0.7}, "Ge 4s": {"electrons_per_atom": 1.3, "centre_eV": -9.34, "lower_mark_eV": -10.9, "upper_mark_eV": -5.2}, "Ge 4p": {"electrons_per_atom": 2.9, "centre_eV": -3.5, "lower_mark_eV": -6.2, "upper_mark_eV": -1.1}}, "states_at_the_fermi_level_per_eV_per_atom": 0.49, "mean_states_per_eV_per_atom_in_ranges_from_the_fermi_level": {"−1.5 to 0 eV": 1.42, "−0.3 to 0 eV": 0.84, "0 to 0.3 eV": 0.44, "0 to 1.5 eV": 1.02}, "shares_at_the_fermi_level_percent": {"Co 3d": 36, "U 5f": 34, "U 6d": 12, "Ge 4p": 12, "Ge 4s": 2, "the rest": 4}, "states_at_the_fermi_level_per_eV_per_atom_of_its_element": {"U 6d": 0.3, "U 5f": 0.84, "Co 3d": 0.44, "Ge 4s": 0.021, "Ge 4p": 0.15}}, "structure": {"cell": {"a": 4.116, "c": 9.454}, "sites": [["U", "2a", 0, 0, 0], ["Co", "4d", 0, 0.5, 0.25], ["Ge", "4e", 0, 0, 0.3677]], "relaxed_in": "r²SCAN", "starting_structure": "a measured one from the Crystallography Open Database"}, "ground_state": {"method": "r²SCAN", "program": "our DFT code", "energy_above_hull_meV_per_atom": 0, "magnetic_order": "ferrimagnetic"}, "notes_on_the_results": {"notes": ["Within 1.5 eV of the Fermi level the density of states, per eV and atom and averaged over about 0.1 eV, is highest (2.22) at −1.05 eV. It stays above half of that from −1.48 to −0.53 eV. Within 1.5 eV of the Fermi level it is lowest (0.41) at +0.10 eV.", "The remaining notes are on the crystal's structure and ground state.", "The ground state's moments on uranium are the spins alone, without the orbital moments that spin–orbit coupling brings. The real moments on uranium, and their order, may be quite different, and in many such metals they vanish."]}, "run_times": {"this_property": ["Our DFT code, r²SCAN single point with density of states (5 atoms, 10×10×10 k-mesh, 17×17×17 k-mesh for the density of states, spin-polarised): 29 s on 16 vCPUs (AMD EPYC)."]}}